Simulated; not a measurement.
{"formula": "MgCd2ZnTe4", "space_group": "I-4", "property": "point defect", "of": {"defect": "Zn vacancy"}, "method": {"name": "r²SCAN+rVV10 supercell at one k-point, searched from several starting structures in PBEsol, corrected for its size, and set against HSE06's band edges", "program": "VASP 6.6.1, with our DFT code for the band edges and the permittivity, and pydefect 0.10.1 for the correction", "known_error": "This sort of defect wasn't checked systematically, but donors' levels deeper than 0.1 eV were 0.4 eV from measured ones on average, and anion vacancies' 0.6 eV, and localised holes were up to 0.8 eV too deep; formation energies were 0.5 eV off for Schottky and Frenkel pairs, nearly all in halides, and a like calculation of neutral oxygen vacancies was 0.8 eV off."}, "notes": ["Charges from +4 to −2 were calculated, in a supercell of 48 atoms whose images lie 11.9 Å apart. There, at one mean-value k-point, away from Γ, VASP relaxed 29 defect structures with PBEsol, and then, with r²SCAN+rVV10, the best at each charge that the defect held. A relaxation stops, often at its first step in the second functional, once it is predicted to gain under 4 meV more in the first or 8 meV in the second, and that gain is counted. One that runs out of steps may have up to 50 meV left. The size correction (after Kumagai and Oba) uses a static permittivity of 9.5 to 9.6 by axis.", "The remaining notes are on the crystal's structure and ground state.", "The gap in r²SCAN+rVV10 is typically 20 to 30% too narrow, by our tests.", "With spin–orbit coupling a gap in r²SCAN+rVV10 is usually too narrow, so it needn't be nearer the real one than the gap without."], "caution": "Some of these results are doubtful; see the notes after them.", "structure": {"cell": {"a": 6.387, "c": 12.766}, "sites": [["Mg", "2a", 0, 0, 0], ["Cd", "2b", 0, 0, 0.5], ["Cd", "2c", 0, 0.5, 0.25], ["Zn", "2d", 0, 0.5, 0.75], ["Te", "8g", 0.2345, 0.2593, 0.8711]], "relaxed_in": "r²SCAN+rVV10", "starting_structure": "a calculated one from the Open Quantum Materials Database"}, "values": {"host_band_gap_eV": 2.14, "stable_charges": [2, 0, -1, -2], "further_charges_may_be_stable": true, "transition_levels": [{"charges": "+2/0", "above_valence_band_eV": 0.1, "below_conduction_band_eV": 2.04}, {"charges": "0/-1", "above_valence_band_eV": null, "below_conduction_band_eV": null}, {"charges": "-1/-2", "above_valence_band_eV": 0.93, "below_conduction_band_eV": 1.21, "kind": "hole localised at the defect"}], "formation_energy_with_fermi_level_at_valence_band_top_eV": {"+4": 2.54, "+3": 1.98, "+2": 1.78, "0": 1.98, "-1": 2.29, "-2": 3.22}, "formation_energy_with_fermi_level_in_mid_gap_eV": 1.08, "growth_for_these_energies": {"favours_the_defect": "most", "chemical_potentials_from_elements_at_0_K_eV": {"Zn": -0.98}, "in_equilibrium_with": ["the phases into which the crystal would decompose, in its place", "solid MgTe from the Materials Project", "solid ZnTe from the Materials Project", "solid MgTe₂ from the Materials Project"]}, "opposite_growth": {"chemical_potentials_from_elements_at_0_K_eV": {"Zn": -0.04}, "in_equilibrium_with": ["the phases into which the crystal would decompose, in its place", "elemental Cd", "solid CdTe from the Materials Project", "solid ZnTe from the Materials Project"], "adds_to_formation_energy_eV": 0.94}, "unpaired_electrons": {"+2": 0, "0": 0, "-1": 1, "-2": 0}}, "ground_state": {"method": "r²SCAN+rVV10", "program": "our DFT code", "energy_above_hull_meV_per_atom": 8, "magnetic_order": "none"}, "notes_on_the_results": {"notes": ["Aligned by the mean electrostatic potential, HSE06's valence-band top lies 0.25 eV below r²SCAN+rVV10's, and its conduction-band bottom 0.16 eV above r²SCAN+rVV10's, whose gap is 1.74 eV with the supercell's settings. These values leave out spin–orbit coupling, which narrows the ground state's gap by 0.26 eV. Unless it is said below, a deep level stays put while those edges move, so its depth changes by that edge's shift.", "The level (+2/0) takes more than one electron at once, and there the charge +1 lies at most 0.10 eV higher (which is what a free hole adds to the charge of 0), so the size of any negative U isn't known. The level (0/−1) isn't settled, since if the localised hole comes out too deep, it comes out too near the valence band. The crossing (0/−2) doesn't depend on that, and lies 0.62 eV above the valence-band top. At the level (−1/−2) the hole is localised on a single Te (one with 2 Cd and 1 Mg neighbours). Its energy is taken from the orbital that it empties, in the distorted cell with that orbital filled, since r²SCAN would spread it out, and moves with the valence-band top from r²SCAN to HSE06. In our tests holes that spread this far over their neighbours came out 0.2 to 0.3 eV too deep in a cell of the usual size.", "At a charge of −2, its 4 nearest Te (at first 2.64 Å away) move about 0.2 Å inwards. At a charge of 0, its 4 nearest Te (at first 2.64 Å away) move by 0.1 to 0.5 Å inwards, and two Te have formed a bond of 2.84 Å. At a charge of +2, one Te atom nearby moves 1.9 Å towards the site, and then has 2 Te at 2.80 Å and 1 Mg at 3.14 Å. At a charge of −1 the defect has the localised hole. 51% of its orbital is on one Te, with 9% on another Te nearby. The first Te's bond to Mg, of 2.73 Å, lengthens by 0.06 Å, and its 2 bonds to Cd, of 2.77 Å, lengthen by between 0.05 and 0.09 Å. The Te moves 0.34 Å relative to those neighbours.", "At a charge of +4 it or the atoms near it can rearrange, but the best such structure that was found misses being stable by 0.76 eV where it comes nearest: one Te atom nearby moves 2.5 Å, into the empty site, and then has 3 Te at 2.81 Å.", "These energies put the crystal 8 meV per atom above its competing phases of other formulas, which is within the functional's error, so it is taken as level with them, which narrows the chemical potentials' range or fixes them.", "The following capture's numbers are only for information, and aren't settled, since the carrier is loosely trapped, and in GaN such a one's emission came out 0.8 eV too low. At a charge of −1 the defect can capture an electron from the conduction-band bottom, which frees 1.21 eV. The atoms then move, by 5.5 amu^½ Å in mass-weighted distance, and give 0.27 eV to phonons, so the emission peaks at 0.94 eV. Of that relaxation, 0.07 eV is the correction for the cell's size, mostly for the ions' polarisation beyond it. The motion and its forces are only those within the cell. By the forces that set off that motion, the phonons' mean energy is 16 meV, and so the Huang–Rhys factor is 17. That makes the band 0.15 eV wide at half its height in the cold, and 0.28 eV at 300 K. The two states' parabolas cross 0.81 eV up, which is the classical barrier to capture without light. Any error in HSE06's gap passes into these energies.", "At a charge of 0 or above, the vacancy's holes can bond the anions around it in many ways. So further starting structures brought those anions together, or moved one towards the empty site. The most promising new structures, if any, were also relaxed in r²SCAN+rVV10, and count where it finds them clearly lower. A still lower one isn't ruled out. That near the valence-band top, and at so high a charge, (+2/0) may not lie in the gap at all, given the error of the correction for the cell's size.", "These numbers aren't settled, and are only for information. Counted from the valence-band top, the runs put the level (0/−1) at 0.31 eV.", "With the Fermi level less than 0.53 eV below the conduction-band bottom its energy is below zero, so it would form until it had pushed the Fermi level back.", "At a charge of +3, where it isn't stable, the last carriers may be the band's own, which only so small a cell holds near the defect. The size correction reaches 2.3 eV, so the energy at a charge of +4 is less sure. The level (+2/0) lies inside r²SCAN's own valence band, and would leave the gap if it moved with that edge to HSE06's. Only the nearest neighbours are listed, so longer bonds may be left out."]}, "run_times": {"this_property": ["Our DFT code, r²SCAN single point, 2 runs (8 atoms): 14 s (128 k-points) and 20 s (32 k-points) on 4 vCPUs.", "Our DFT code, r²SCAN single point with band energies (8 atoms, 32 k-points, bands at 49 k-points): 5 s on 16 vCPUs (AMD EPYC).", "Our DFT code, r²SCAN single point with band energies, 2 runs (8 atoms): 6 s (75 k-points, bands at 4 k-points) and 12 s (32 k-points, bands at 13 k-points) on 4 vCPUs.", "Our DFT code, HSE06 single point with band energies (8 atoms, 32 k-points, bands at 1 k-point): 43 s on 16 vCPUs (Intel Xeon).", "Our DFT code, r²SCAN DFPT Γ-point phonons, permittivity and Born charges with their ground state (8 atoms, 75 k-points, 7×7×7 k-mesh for the density and further k-points of its own for the field's response): 3.4 min on 4 vCPUs (Intel Xeon 6975P-C).", "pydefect, finite-size charge corrections, 38 runs: 1 to 3 s each on 4 vCPUs, summing to 79 s.", "Its runs, timed or not, include those on the perfect crystal, and any on an element, but not those behind its hull of competing phases."]}}